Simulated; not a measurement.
{"formula": "ZnVAs2O7", "space_group": "P2_1/c", "property": "refractive index and optical absorption", "method": {"name": "r²SCAN+U by independent particles, moved to HSE06's gap, without excitons, local fields, phonons or spin–orbit coupling", "program": "dft", "known_error": "We have no test on magnets, and in our tests on 54 other crystals with direct gaps over 1.2 eV, it missed the refractive index measured below the gap by 3% on average."}, "notes": ["In a magnet one shift for all transitions is crude, and those within an ion's own shell, which colour many such crystals, are missing.", "The onsets share the error of HSE06's gap. In our tests on seven magnetic oxides of Ti or V, HSE06's gap was 0.9 to 2.2 eV wider than the measured one.", "Coordinates of k are in the reciprocal axes of the conventional cell.", "The remaining notes are on the crystal's structure and ground state.", "r²SCAN+U can choose the wrong magnetic order, or give one to a crystal that really has none.", "A U can give moments to a compound with one d electron that really has none, as it does the metal SrVO₃, and VO₂, whose ions really pair."], "caution": "Some of these results are doubtful; see the notes after them.", "values": {"refractive_index_at_long_wavelengths": 1.93, "electronic_permittivity": 3.73, "refractive_index_at_589_nm": 1.98, "refractive_index_at_589_nm_by_polarisation": {"at 4° from a": 1.93, "nearly perpendicular to the ab plane": 1.98, "along b": 2.02}, "birefringence_at_long_wavelengths": 0.086, "birefringence_at_589_nm": 0.099, "abbe_number": 28, "onset_of_direct_absorption_at_1_per_μm_eV": 3.68, "onset_above_band_gap_eV": 0.09, "onset_of_direct_absorption_at_10_per_μm_eV": 5.15, "direct_absorption_at_589_nm_per_μm": 0, "efficiency_of_an_ideal_solar_cell_0.5_μm_thick_by_direct_absorption_percent": 0.6}, "structure": {"cell": {"a": 7.893, "b": 7.854, "c": 10.849, "beta": 122.56}, "sites": [["Zn", "4e", 0.2397, 0.0502, 0.1026], ["V", "4e", 0.3048, 0.0617, 0.7106], ["As", "4e", 0.0373, 0.7079, 0.7331], ["As", "4e", 0.449, 0.6945, 0.03], ["O", "4e", 0.0328, 0.5496, 0.6262], ["O", "4e", 0.1429, 0.6175, 0.2134], ["O", "4e", 0.1962, 0.2202, 0.8023], ["O", "4e", 0.1738, 0.6622, 0.9179], ["O", "4e", 0.2418, 0.2011, 0.5795], ["O", "4e", 0.4455, 0.6, 0.6066], ["O", "4e", 0.4838, 0.5776, 0.18]], "relaxed_in": "r²SCAN+U (U = 1 eV on V)", "starting_structure": "a calculated one from the Materials Project"}, "ground_state": {"method": "r²SCAN+U", "program": "dft", "energy_above_hull_meV_per_atom": 60, "magnetic_order": "ferromagnetic", "kind_of_order_is_decided_in_this_method": false}, "notes_on_the_results": {"notes": ["Every transition is moved up by 1.51 eV, which makes the least direct gap 3.64 eV, as in HSE06. The band gap in HSE06 is 3.59 eV, and without phonons nothing is absorbed between the two.", "The transition across r²SCAN+U's least direct gap, at the zone-boundary point k = (0.5, 0, 0), is forbidden or nearly so: its Kane energy 2|p|²/m is under 0.01 eV. The first transition at that point whose mean Kane energy is 1 eV or more lies 1.98 eV higher.", "Some polarisation reaches 1 per μm at 3.66 eV, but from 3.98 to 4.14 eV none does, and only at 4.54 eV do they all. The first polarisation lies along b and the last nearly perpendicular to the bc plane, 90° apart. In between, the strongest absorption falls back to 0.00 per μm, at 4.08 eV.", "Up to 11 eV, the mean ε₂, smoothed by 0.1 eV, has peaks of 0.39 at 3.8 eV and 4.2 at 8.0 eV.", "A weaker band lies below the main absorption, and the onset at 1 per μm may be either's.", "The remaining notes are on the crystal's structure and ground state.", "The magnetic order is undecided, since the lowest states are too close to rank with confidence."]}, "run_times": {"this_property": ["HSE06 single point with band energies (44 atoms, 18 k-points, bands at 6 k-points, spin-polarised): 82 s on 32 vCPUs (AMD EPYC).", "r²SCAN+U single point with independent-particle optics (44 atoms, 72 k-points, 36-point k-mesh for the optics, 341 bands, k·p interpolation between the k-points, spin-polarised): 3.8 min on 16 vCPUs (Intel Xeon).", "r²SCAN+U single point with independent-particle optics (44 atoms, 72 k-points, 1 k-point for the optics, 81 empty bands, spin-polarised): 1.9 min on 16 vCPUs (AMD EPYC).", "Together these used 2.2 vCPU-hours."]}}